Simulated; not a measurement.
{"formula": "Pd8Zn", "space_group": "I4/mmm", "property": "orbital make-up of the electronic states", "method": {"name": "r²SCAN, with Löwdin's projections of the states", "program": "our DFT code", "known_error": "In our tests on 61 crystals, our DFT code and VASP agreed within 0.05 eV on a centre and 1 point on a share nine times in ten, but another choice of orbitals often changes a share by 10 to 60% of itself, and typically moves a centre by 0.1 eV, or by 0.3 for an early metal's d and 0.7 for a metal's p."}, "notes": ["Our DFT code projects the states on free atoms' orbitals, made orthogonal by Löwdin's method, and our own script averages over energy, so counts and shares are approximate.", "A shell's centre is the mean energy of the middle 80% of its filled states, over all its element's atoms, and its marks are the means around their 10% and 90% points. Its count includes its share of the bonds, so a formally empty shell has one too.", "In our tests against measurement (in arXiv:1505.05245 and arXiv:2007.11150), r²SCAN put the d states of Zn and Cd 1.6 to 3.2 eV too high.", "Energies are from the Fermi level, and states are counted down to −12 eV, or −17 for Zn 3d. A shell may have gaps between its marks, so its centre is a mean and needn't be a level. Weight in a distant band can pull a mark far out, and the centre too.", "Densities of states are of both spins, and are converged to about 5%, except beside narrow peaks and in dips. Those at the Fermi level are averaged over about 0.1 eV, so beside a steep edge they take in its tail.", "The rest of the states lies in shells that aren't named, such as most elements' outer s, or in no orbital, as between the atoms. Most metals' empty p shells aren't projected on, so their neighbours' counts and shares take in part of that weight."], "values": {"filled_shells": {"Pd 4d": {"electrons_per_atom": 9.3, "centre_eV": -2.54, "lower_mark_eV": -4.6, "upper_mark_eV": -0.6}, "Zn 3d": {"electrons_per_atom": 10.0, "centre_eV": -6.89, "lower_mark_eV": -7.0, "upper_mark_eV": -6.3}}, "states_at_the_fermi_level_per_eV_per_atom": 1.39, "mean_states_per_eV_per_atom_in_ranges_from_the_fermi_level": {"−1.5 to 0 eV": 1.67, "−0.3 to 0 eV": 1.3, "0 to 0.3 eV": 0.9, "0 to 1.5 eV": 0.4}, "shares_at_the_fermi_level_percent": {"Pd 4d": 93, "the rest": 7}, "states_at_the_fermi_level_per_eV_per_atom_of_its_element": {"Pd 4d": 1.47, "Zn 3d": 0.006}}, "structure": {"cell": {"a": 8.286, "c": 3.859}, "sites": [["Pd", "8h", 0.3361, 0.3361, 0], ["Pd", "8i", 0.3307, 0, 0], ["Zn", "2a", 0, 0, 0]], "relaxed_in": "r²SCAN", "starting_structure": "a calculated one from the Open Quantum Materials Database"}, "ground_state": {"method": "r²SCAN", "program": "our DFT code", "energy_above_hull_meV_per_atom": 0, "magnetic_order": "none"}, "notes_on_the_results": {"notes": ["Within 1.5 eV of the Fermi level the density of states, per eV and atom and averaged over about 0.1 eV, is highest (2.24) at −0.60 eV. Within 1.5 eV of the Fermi level it is lowest (0.26) at the upper end of that range."]}, "run_times": {"this_property": ["Our DFT code, r²SCAN single point with density of states (9 atoms, 10×10×10 k-mesh, 19×19×19 k-mesh for the density of states): 26 s on 16 vCPUs (AMD EPYC)."]}}